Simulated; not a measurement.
{"formula": "Ba3In2O5F2", "space_group": "I4/mmm", "property": "electric field gradients and quadrupole couplings", "method": {"name": "r²SCAN", "program": "dft", "known_error": "In our tests on 74 crystals, 83 quadrupole couplings of various elements lay typically 10% from the measured ones, and within 25% four times in five, though small ones can be far off."}, "notes": ["The gradients are for atoms at rest. Vzz is the tensor's principal value of largest size. A coupling is the size of eQVzz/h, for the isotope's tabulated quadrupole moment Q (Stone, IAEA, INDC(NDS)-0833, 2021). A site's number counts its element's sites in the structure's order.", "Spin–orbit coupling is left out, which can move the gradients at and beside In. In our tests it moved some heavy elements' by next to nothing, and Bi's in Bi₂Se₃ by over half.", "The remaining notes are on the crystal's structure and ground state.", "The gap of an oxide of Zn, Cd, In or tetravalent Sn in r²SCAN is often half the real one."], "values": {"sites": {"Ba1": {"Vzz_1e21_V_per_m2": 4.01, "asymmetry": 0.0, "isotope": "137Ba", "quadrupole_coupling_size_MHz": 22.9, "highest_NQR_line_MHz": 11.4}, "Ba2": {"Vzz_1e21_V_per_m2": -8.38, "asymmetry": 0.0, "isotope": "137Ba", "quadrupole_coupling_size_MHz": 47.8, "highest_NQR_line_MHz": 23.9}, "In": {"Vzz_1e21_V_per_m2": 9.91, "asymmetry": 0.0, "Vzz_axis": "along c (towards a neighbouring O)", "isotope": "115In", "quadrupole_coupling_size_MHz": 185, "highest_NQR_line_MHz": 30.8}, "O1": {"Vzz_1e21_V_per_m2": 6.66, "asymmetry": 0.0, "isotope": "17O", "quadrupole_coupling_size_MHz": 4.12, "highest_NQR_line_MHz": 1.24}, "O2": {"Vzz_1e21_V_per_m2": 7.39, "asymmetry": 0.28, "isotope": "17O", "quadrupole_coupling_size_MHz": 4.57, "highest_NQR_line_MHz": 1.35}, "F": {"Vzz_1e21_V_per_m2": 0.66, "asymmetry": 0.0}}}, "structure": {"cell": {"a": 4.2, "c": 22.723}, "sites": [["Ba", "2a", 0, 0, 0], ["Ba", "4e", 0, 0, 0.1765], ["In", "4e", 0, 0, 0.4081], ["O", "2b", 0, 0, 0.5], ["O", "8g", 0, 0.5, 0.1039], ["F", "4e", 0, 0, 0.2961]], "relaxed_in": "r²SCAN", "starting_structure": "a calculated one from the Materials Project"}, "ground_state": {"method": "r²SCAN", "program": "dft", "energy_above_hull_meV_per_atom": 10, "magnetic_order": "none"}, "notes_on_the_results": {"notes": ["By Löwdin's projections, In's p orbital along the axis of Vzz holds 0.40 electrons, and the two across it 0.43 each on average. These counts move charge from anions to cations, so they compare only between sites with like neighbours, and to about 0.03 electron. So small an imbalance says little about the gradient."]}, "run_times": {"this_property": ["r²SCAN single point with electric field gradients (12 atoms, 243 k-points): 10 s on 4 vCPUs (AMD EPYC).", "r²SCAN single point (12 atoms, 243 k-points): 12 s on 4 vCPUs (AMD EPYC).", "Together these used 88 vCPU-seconds."]}}